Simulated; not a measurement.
{"material": "amorphous SiO₂/largely crystalline HfO₂ with an oxide layer of 50% Ag and 50% Lu, at 10.9×10¹⁴ cations/cm²", "family": "thinner and thicker dipole layers between amorphous silica and largely crystalline hafnia", "design": {"dopant": "Lu", "codopant": "Ag", "share": 50, "cations": 12}, "added_cations_1e14_per_cm2": {"Ag": 5.44, "Lu": 5.44}, "method": "Learned potentials made this structure. NEP89 quenched the two films, and PET-MAD relaxed them, and then, with every mass set to 25 u, melted the middle of the stack at 5000 K, held it at 3200 K for 4.5 ps, cooled it to 1400 K in 9 ps and then to 100 K, and relaxed it. r²SCAN at 500 eV (PAW, Γ point, dipole correction) then relaxed it for up to 12 steps, towards 0.12 eV/Å. Atoms tagged 0 stayed where the potentials put them, and those tagged 2 moved as one body. The undoped stacks' and crystalline oxides' values were calculated beforehand in the DFT code, with the same PAW files. A threshold shift is the vacuum step of a blank, which is the same stack with a layer of HfO₂, less this stack's. The blank's layer has as many cations as this one. What HSE06 adds to the blank is taken from a blank with eight. No cell was tested for whether bonds still join the silica to the hafnia.", "check_against_measurements": "At this dose the method failed its check. With La, Al and Y, mean shifts from the blank were 0.37 V off, where predicting no shift gives 0.29, though the three came out in the measured order. From the stack with no layer, which wasn't the check's zero, they were 0.20 V off. The measured values were interpolated or scaled from other doses, and the other elements and quantities are unchecked at this one. No measured shift was compared for Ag. No measured shift was compared for Lu.", "limits": "There is no silicon channel, gate metal or fixed charge, and the layer was put at the interface by hand. The potentials have no explicit long-range electrostatics. PET-MAD's energies favour large dipoles more than r²SCAN's do, so it probably exaggerates differences between layers. The slab's free faces can set its gap. The melt's height is fixed by an assumed volume for each oxide, which the added thickness mostly repeats.", "note": "This is one small glass. Its step scatters from glass to glass by 0.6 to 1.2 V, depending on the layer, so only the mean of many is a prediction. A state's shares are as the DFT code divides it among the atoms, and another division would give other shares.", "zero_of_the_shifts": "The blank only adds HfO₂ to HfO₂, which should shift nothing, yet its vacuum step lies 0.41 ± 0.05 V from that of the stack with no layer, for an unknown cause. So the zero of these shifts is unsure by about that much, and those from the blank were mostly more negative than the measured ones.", "threshold_shift_of_all_cells_V": {"mean": -1.001, "standard_error": 0.092, "cells": 122, "mean_from_the_stack_with_no_layer": -0.573}, "r2SCAN": {"vacuum_step_hafnia_less_silica_eV": -0.164, "slab_gap_eV": 2.619, "highest_filled_state_shares": {"O": 0.34, "Si": 0.02, "Hf": 0.0, "Ag": 0.63, "Lu": 0.0}, "lowest_empty_state_shares": {"O": 0.49, "Si": 0.25, "Hf": 0.0, "Ag": 0.25, "Lu": 0.01}, "threshold_shift_V": -1.361, "largest_force_left_eV_per_angstrom": 0.841, "dopants": {"Ag": {"effective_coordination_number": 2.66, "oxygen_bond_angstrom": 2.239, "share_of_its_oxygens_on_Si": 0.92, "share_of_its_oxygens_on_Hf": 0.17}, "Lu": {"effective_coordination_number": 5.31, "oxygen_bond_angstrom": 2.204, "share_of_its_oxygens_on_Si": 0.43, "share_of_its_oxygens_on_Hf": 0.61}}, "Si_O_Si_bridges": 38, "oxygens_on_one_Si": 19, "O_O_bonds": 0}, "structure_from_the_learned_potentials": {"cell_angstrom": [10.5, 10.5, 30.0], "elements": "O O Si Si O O O O O Si O O O Si Si Si O O Si O Si O O Si O Si O Si O O O O O O O Si Si O Si O Si Si Si O O O Si Si O Si O O O O Si O O Si O O O O O O Si O O O O O Si O Hf O O O O Hf Hf Hf O O O O O Hf O Hf O Hf O O O O Hf Hf O O Hf O O O Hf Hf Hf O O O O Hf O O Hf O O Hf Hf O O O O O O O O Hf O Hf O O O O Hf O O O Hf Hf O Hf O O Hf O O Ag Lu O O Lu O O Ag Lu Ag Lu O Lu O O O O Ag Lu O O Ag Ag", "tags": "010111000101001111101011001110110110000000100001010000011011101101010011221212221111212121112222121211121222112221121122122111121112122122211212111111111111111111111111", "positions_angstrom": [[4.548, 9.423, 6.307], [9.896, 3.682, 9.254], [1.286, 8.733, 8.916], [0.601, 2.656, 9.777], [3.02, 3.765, 12.582], [3.869, 1.841, 11.082], [8.358, 1.677, 8.477], [8.595, 7.397, 7.77], [8.01, 4.345, 7.582], [4.74, 5.528, 10.045], [7.079, 8.586, 5.817], [1.373, 9.234, 10.406], [4.397, 6.359, 8.694], [4.321, 5.8, 7.197], [3.724, 8.426, 15.673], [3.75, 2.278, 12.675], [6.993, 8.348, 11.825], [7.53, 5.83, 12.736], [0.53, 5.678, 13.647], [0.946, 1.65, 8.459], [9.426, 7.136, 9.103], [2.76, 8.645, 8.228], [5.959, 1.429, 9.71], [0.318, 2.778, 17.211], [8.089, 6.135, 5.591], [7.242, 4.876, 6.238], [0.148, 7.301, 13.722], [4.591, 2.337, 9.717], [2.711, 1.321, 13.475], [6.336, 0.711, 5.335], [3.42, 5.734, 10.988], [1.077, 5.45, 12.114], [6.229, 2.314, 7.374], [6.133, 0.721, 18.487], [1.812, 3.384, 16.926], [0.662, 1.818, 6.848], [0.393, 9.435, 6.241], [3.767, 2.085, 8.309], [6.037, 2.273, 5.777], [2.039, 2.406, 6.272], [8.977, 3.139, 8.046], [6.831, 1.205, 8.375], [9.436, 0.537, 15.554], [0.237, 0.528, 5.942], [6.647, 10.227, 7.754], [4.456, 2.57, 5.636], [3.451, 2.866, 6.892], [9.862, 7.893, 15.05], [1.895, 8.942, 5.8], [2.288, 4.625, 11.419], [9.952, 2.892, 6.763], [6.951, 3.549, 5.265], [3.434, 4.455, 7.174], [9.718, 8.455, 5.648], [8.378, 7.651, 6.183], [4.945, 3.93, 9.816], [1.828, 3.726, 10.147], [3.227, 8.516, 6.654], [8.696, 0.3, 16.957], [0.112, 1.896, 11.068], [10.245, 9.537, 15.297], [3.613, 6.975, 6.327], [9.779, 4.743, 14.015], [6.076, 6.192, 10.608], [6.135, 9.835, 6.257], [8.643, 6.824, 10.409], [0.512, 7.299, 9.093], [1.702, 5.416, 14.737], [0.296, 9.447, 7.854], [5.799, 5.492, 6.631], [7.291, 6.792, 11.512], [0.048, 7.155, 16.348], [1.568, 0.135, 23.205], [5.403, 8.889, 22.726], [1.488, 7.058, 21.124], [0.2, 0.139, 24.678], [4.003, 9.108, 19.436], [9.405, 1.884, 24.305], [1.567, 7.135, 23.204], [9.405, 8.883, 24.308], [1.333, 0.21, 21.063], [0.896, 3.61, 20.966], [8.931, 5.129, 19.576], [4.23, 2.189, 16.646], [5.448, 7.138, 24.684], [8.178, 7.164, 19.26], [8.26, 0.134, 24.733], [5.537, 8.674, 20.578], [2.68, 1.885, 22.921], [0.206, 5.482, 20.521], [9.47, 8.737, 18.686], [5.779, 4.99, 15.316], [0.201, 7.138, 24.678], [8.26, 3.635, 24.732], [4.152, 8.883, 24.309], [6.817, 7.135, 23.21], [6.812, 6.986, 20.948], [0.153, 5.391, 22.721], [1.561, 5.703, 16.746], [7.928, 1.885, 22.922], [7.646, 3.431, 16.23], [9.512, 7.24, 20.775], [5.964, 1.902, 20.276], [1.568, 3.635, 23.204], [0.114, 8.937, 20.573], [8.259, 7.134, 24.735], [5.448, 0.137, 24.682], [7.929, 5.386, 22.921], [0.206, 2.011, 18.624], [5.297, 5.428, 20.596], [7.931, 8.884, 22.922], [5.449, 3.637, 24.684], [4.152, 5.384, 24.31], [6.982, 8.802, 19.096], [8.32, 7.552, 14.98], [4.153, 1.884, 24.311], [7.957, 3.942, 18.133], [7.92, 2.237, 19.312], [0.153, 8.889, 22.721], [5.402, 5.39, 22.727], [1.273, 5.912, 18.781], [0.2, 3.636, 24.676], [3.007, 3.636, 24.732], [3.477, 4.986, 19.999], [6.455, 0.087, 21.054], [0.155, 1.702, 20.594], [6.378, 3.726, 21.094], [6.817, 0.134, 23.21], [4.097, 1.89, 19.609], [4.185, 7.187, 21.217], [7.526, 6.053, 17.572], [3.008, 0.134, 24.733], [2.964, 7.169, 19.628], [0.153, 1.89, 22.719], [2.681, 8.885, 22.918], [3.519, 5.384, 17.114], [9.404, 5.385, 24.306], [6.816, 3.635, 23.21], [5.401, 1.89, 22.726], [5.476, 6.054, 17.133], [1.976, 0.322, 17.376], [3.007, 7.135, 24.731], [8.009, 0.063, 18.799], [2.68, 5.385, 22.92], [5.114, 2.418, 13.494], [1.488, 0.341, 11.892], [2.561, 1.337, 15.632], [3.877, 10.028, 15.864], [1.54, 8.641, 19.246], [0.816, 9.076, 17.373], [9.331, 0.141, 20.427], [3.444, 8.022, 14.103], [7.826, 9.873, 13.059], [4.072, 0.228, 18.078], [5.227, 8.275, 13.005], [3.578, 3.556, 18.366], [5.789, 4.196, 18.486], [7.9, 5.473, 14.776], [5.104, 7.728, 16.164], [0.113, 1.702, 15.901], [8.611, 0.943, 14.26], [2.502, 7.806, 16.642], [2.244, 8.253, 12.221], [5.813, 2.848, 15.424], [5.104, 6.812, 18.97], [9.932, 4.118, 17.23], [4.035, 5.625, 14.044], [9.735, 2.674, 12.959]]}, "structure_after_r2SCAN": {"cell_angstrom": [10.5, 10.5, 30.0], "elements": "O O Si Si O O O O O Si O O O Si Si Si O O Si O Si O O Si O Si O Si O O O O O O O Si Si O Si O Si Si Si O O O Si Si O Si O O O O Si O O Si O O O O O O Si O O O O O Si O Hf O O O O Hf Hf Hf O O O O O Hf O Hf O Hf O O O O Hf Hf O O Hf O O O Hf Hf Hf O O O O Hf O O Hf O O Hf Hf O O O O O O O O Hf O Hf O O O O Hf O O O Hf Hf O Hf O O Hf O O Ag Lu O O Lu O O Ag Lu Ag Lu O Lu O O O O Ag Lu O O Ag Ag", "tags": "010111000101001111101011001110110110000000100001010000011011101101010011221212221111212121112222121211121222112221121122122111121112122122211212111111111111111111111111", "positions_angstrom": [[4.548, 9.423, 6.307], [9.885, 3.666, 9.258], [1.286, 8.733, 8.916], [0.644, 2.679, 9.734], [2.639, 3.687, 12.45], [3.802, 1.87, 10.982], [8.358, 1.677, 8.477], [8.595, 7.397, 7.77], [8.01, 4.345, 7.582], [4.83, 5.487, 10.006], [7.079, 8.586, 5.817], [1.333, 9.377, 10.347], [4.397, 6.359, 8.694], [4.321, 5.8, 7.197], [3.849, 8.665, 15.312], [3.335, 2.191, 12.526], [7.218, 8.304, 11.624], [7.524, 5.792, 12.739], [0.639, 6.051, 13.215], [0.946, 1.65, 8.459], [9.445, 7.067, 9.083], [2.76, 8.645, 8.228], [5.959, 1.405, 9.71], [0.352, 3.146, 16.621], [8.089, 6.135, 5.591], [7.242, 4.876, 6.238], [0.152, 7.643, 13.256], [4.609, 2.338, 9.684], [2.241, 1.179, 13.154], [6.336, 0.711, 5.335], [3.568, 5.603, 11.01], [1.095, 5.702, 11.688], [6.229, 2.314, 7.374], [6.142, 0.82, 18.125], [1.949, 3.493, 16.436], [0.662, 1.818, 6.848], [0.393, 9.435, 6.241], [3.767, 2.085, 8.309], [6.037, 2.273, 5.777], [2.039, 2.406, 6.272], [8.977, 3.139, 8.046], [6.831, 1.205, 8.375], [9.401, 0.814, 15.171], [0.237, 0.528, 5.942], [6.647, 10.227, 7.754], [4.456, 2.57, 5.636], [3.451, 2.866, 6.892], [9.881, 8.168, 14.618], [1.895, 8.942, 5.8], [2.248, 4.667, 11.246], [9.952, 2.892, 6.763], [6.951, 3.549, 5.265], [3.434, 4.455, 7.174], [9.718, 8.455, 5.648], [8.378, 7.651, 6.183], [5.062, 3.905, 9.699], [1.857, 3.796, 9.93], [3.227, 8.516, 6.654], [8.736, 0.511, 16.59], [0.256, 1.927, 11.056], [10.235, 9.834, 14.828], [3.613, 6.975, 6.327], [9.946, 5.076, 13.657], [6.164, 6.145, 10.544], [6.135, 9.835, 6.257], [8.718, 6.597, 10.369], [0.512, 7.299, 9.093], [1.89, 5.855, 14.236], [0.296, 9.447, 7.854], [5.799, 5.492, 6.631], [7.389, 6.699, 11.465], [0.148, 7.446, 15.873], [1.776, 0.271, 22.681], [5.611, 9.026, 22.202], [1.654, 7.217, 20.614], [0.408, 0.275, 24.154], [4.118, 9.259, 19.008], [9.614, 2.021, 23.782], [1.776, 7.271, 22.68], [9.614, 9.02, 23.784], [1.523, 0.39, 20.512], [1.135, 3.754, 20.456], [9.128, 5.235, 19.069], [4.429, 2.375, 16.404], [5.656, 7.274, 24.16], [8.354, 7.305, 18.732], [8.468, 0.271, 24.21], [5.686, 8.782, 20.067], [2.888, 2.021, 22.398], [0.393, 5.628, 20.017], [9.603, 8.917, 18.214], [5.962, 4.988, 15.007], [0.409, 7.274, 24.155], [8.468, 3.772, 24.208], [4.361, 9.02, 23.785], [7.025, 7.272, 22.686], [6.984, 7.096, 20.417], [0.361, 5.527, 22.197], [1.568, 5.879, 16.249], [8.136, 2.022, 22.398], [7.882, 3.458, 16.053], [9.684, 7.371, 20.252], [5.995, 2.011, 19.925], [1.776, 3.772, 22.681], [0.263, 9.095, 20.065], [8.468, 7.27, 24.211], [5.657, 0.273, 24.159], [8.137, 5.522, 22.397], [-0.022, 2.612, 18.102], [5.428, 5.581, 20.116], [8.139, 9.021, 22.398], [5.657, 3.773, 24.16], [4.36, 5.521, 23.786], [7.123, 8.901, 18.598], [8.361, 7.744, 14.648], [4.361, 2.02, 23.787], [7.924, 4.016, 17.934], [7.896, 2.307, 18.992], [0.362, 9.026, 22.198], [5.61, 5.526, 22.203], [1.415, 6.086, 18.295], [0.408, 3.773, 24.153], [3.216, 3.772, 24.208], [3.591, 5.175, 19.548], [6.677, 0.185, 20.559], [0.358, 1.889, 20.048], [6.538, 3.868, 20.598], [7.026, 0.27, 22.687], [4.12, 2.1, 19.26], [4.348, 7.331, 20.736], [7.629, 6.167, 17.102], [3.216, 0.271, 24.209], [3.11, 7.328, 19.114], [0.361, 2.026, 22.196], [2.89, 9.022, 22.394], [3.593, 5.566, 16.678], [9.612, 5.521, 23.783], [7.025, 3.772, 22.686], [5.61, 2.027, 22.202], [5.525, 6.205, 16.661], [1.968, 0.646, 16.988], [3.215, 7.271, 24.208], [8.052, 0.209, 18.423], [2.888, 5.522, 22.396], [4.548, 2.312, 13.606], [0.338, 0.071, 12.278], [2.753, 1.593, 15.26], [4.012, 10.255, 15.582], [1.671, 8.813, 18.739], [0.922, 9.316, 16.899], [9.534, 0.347, 19.906], [3.592, 8.326, 13.735], [7.974, 9.938, 12.755], [4.079, 0.445, 17.767], [5.405, 8.434, 12.7], [3.623, 3.748, 17.946], [5.901, 4.387, 18.122], [8.186, 5.563, 14.796], [5.223, 7.891, 15.715], [0.062, 2.001, 15.41], [8.432, 1.17, 13.941], [2.622, 8.065, 16.247], [2.499, 8.865, 12.023], [5.99, 2.856, 15.126], [5.209, 6.988, 18.49], [10.301, 4.664, 16.37], [4.223, 5.795, 13.712], [9.957, 3.068, 12.747]]}, "run_times": ["melt and quench of 2 cells with the learned potential PET-MAD, 64 runs (168 atoms): 2,308 to 5,326 s each on 4 vCPUs (AMD EPYC, Intel Xeon).", "r²SCAN relaxation, 125 runs (168 atoms): 147 to 1,434 s each on 16 vCPUs (AMD EPYC, Intel Xeon).", "HSE06 single point, 4 runs (168 atoms): 546 to 1,213 s each on 16 vCPUs (AMD EPYC, Intel Xeon)."]}